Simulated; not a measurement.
{"formula": "Tl2ThBr4Cl2", "space_group": "C2/m", "property": "electric field gradients and quadrupole couplings", "method": {"name": "r²SCAN+rVV10", "program": "dft", "known_error": "In our tests on 74 crystals, 83 quadrupole couplings of various elements lay typically 10% from the measured ones, and within 25% four times in five, though small ones can be far off."}, "notes": ["The gradients are for atoms at rest. Vzz is the tensor's principal value of largest size. A coupling is the size of eQVzz/h, for the isotope's tabulated quadrupole moment Q (Stone, IAEA, INDC(NDS)-0833, 2021).", "Spin–orbit coupling is left out, which can move the gradients at and beside Tl and Th. In our tests it moved some heavy elements' by next to nothing, and Bi's in Bi₂Se₃ by over half.", "We haven't compared a gradient at Tl and Th with measurement, so the known error doesn't cover it.", "The remaining notes are on the crystal's structure and ground state.", "Without spin–orbit coupling, the gap in r²SCAN+rVV10 of a halide of Tl or Pb is typically about 10% too narrow.", "With spin–orbit coupling a gap in r²SCAN+rVV10 is usually too narrow, so it needn't be nearer the real one than the gap without."], "caution": "Some of these results are doubtful; see the notes after them.", "structure": {"cell": {"a": 12.911, "b": 7.608, "c": 7.773, "beta": 127.88}, "sites": [["Tl", "4i", 0.2402, 0, 0.745], ["Th", "2a", 0, 0, 0], ["Br", "8j", 0.0487, 0.2584, 0.793], ["Cl", "4i", 0.2524, 0, 0.3416]], "relaxed_in": "r²SCAN+rVV10", "starting_structure": "a calculated one from the Alexandria database"}, "values": {"sites": {"Tl": {"Vzz_1e21_V_per_m2": -4.48, "asymmetry": 0.09}, "Th": {"Vzz_1e21_V_per_m2": -16.7, "asymmetry": 0.67, "isotope": "229Th", "quadrupole_coupling_size_MHz": 1259, "highest_NQR_line_MHz": 352}, "Br": {"Vzz_1e21_V_per_m2": -3.74, "asymmetry": 0.63, "isotope": "79Br", "quadrupole_coupling_size_MHz": 27.9, "highest_NQR_line_MHz": 14.9}, "Cl": {"Vzz_1e21_V_per_m2": 0.71, "asymmetry": 0.88, "Vzz_axis": "at 39° to its shortest bond (to Th)", "isotope": "35Cl", "quadrupole_coupling_size_MHz": 1.4, "highest_NQR_line_MHz": 0.783}}}, "ground_state": {"method": "r²SCAN+rVV10", "program": "dft", "energy_above_hull_meV_per_atom": 43, "magnetic_order": "none"}, "notes_on_the_results": {"notes": ["By Löwdin's projections, Cl's p orbital along the axis of Vzz holds 1.76 electrons, and the two across it 1.81 each on average. These counts move charge from anions to cations, so they compare only between sites with like neighbours, and to about 0.03 electron. In our tests an imbalance of under 0.2 electron followed the gradient poorly.", "Where the asymmetry is near 1, Vzz's sign and axis say little.", "The remaining notes are on the crystal's structure and ground state.", "The crystal's relaxation moved far from the starting structure."]}, "run_times": {"this_property": ["r²SCAN+rVV10 single point with electric field gradients (9 atoms, 5×5×5 k-mesh): 23 s on 4 vCPUs (Intel Xeon).", "r²SCAN+rVV10 single point (9 atoms, 5×5×5 k-mesh): 22 s on 4 vCPUs (Intel Xeon).", "Together these used 3.0 vCPU-minutes."]}}